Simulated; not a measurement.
{"formula": "Ba4CrNb3O12", "space_group": "Im-3m", "property": "magnetic moments under pressure", "method": {"name": "r²SCAN+U (U = 1 eV on Cr), from cells of slightly less and more volume with the shape and atoms relaxed, at 0 K", "program": "dft", "known_error": "In our tests of r²SCAN on three strongly magnetic metals, the net moment's fall with pressure was within 12% of the measured one in two of them, but three times too small in YFe₂, and in 29 crystals whose d ln m/d ln V was 1 or more, another meta-GGA found no magnetic order in half, and typically differed by a factor of two in the rest."}, "notes": ["The remaining notes are on the crystal's structure and ground state.", "r²SCAN+U can choose the wrong magnetic order, or give one to a crystal that really has none."], "caution": "The crystal's structure or ground state is in some doubt; see the notes after the results.", "structure": {"cell": {"a": 8.139}, "sites": [["Ba", "8c", 0.25, 0.25, 0.25], ["Cr", "2a", 0, 0, 0], ["Nb", "6b", 0, 0.5, 0.5], ["O", "12d", 0.25, 0, 0.5], ["O", "12e", 0.2513, 0, 0]], "relaxed_in": "r²SCAN+U (U = 1 eV on Cr)", "starting_structure": "a calculated one from the Alexandria database"}, "values": {"log_moment_slope_with_log_volume": 0.46, "hydrostatic_bulk_modulus_GPa": 175}, "ground_state": {"method": "r²SCAN+U", "program": "dft", "energy_above_hull_meV_per_atom": 16, "magnetic_order": "ferrimagnetic"}, "notes_on_the_results": {"notes": ["With 2% less and more volume (steps of 0.02 in ln V), and the shape and atoms relaxed, in the same magnetic order, the pressure changes by +3.66 and −3.35 GPa, which is a bulk modulus of 175 GPa.", "The integral of the spin density's size, which is 0.25 μB per atom, changes by −0.94% when squeezed and by +0.92% when stretched, so d ln m/d ln V is 0.46. The net moment doesn't change.", "The remaining notes are on the crystal's structure and ground state.", "The lowest calculated mixture of competing phases rests on the fitted energy of Cr, with which that metal's compounds are usually off by 0.1 eV for each of its atoms, and seldom by over 0.3. Alloys and other metal-rich compounds of Cr are left out in r²SCAN+U, and one of them might lower the mixture.", "The ground state's Fermi level lies about 0.9 eV above a gap of about 1.7 eV, with 2 electrons between them for every 20 atoms.", "The crystal comes out as a metal with its U, which suits insulators: a U favours moments, and an order of charges or orbitals that would open a gap can be missed."]}, "run_times": {"this_property": ["r²SCAN+U relaxation in a fixed cell, 3 runs (20 atoms, 7×7×7 k-mesh, spin-polarised, 3 steps): 15 to 16 s each on 16 vCPUs (AMD EPYC), summing to 47 s."]}}